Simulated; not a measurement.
{"formula": "La2W3O12", "space_group": "C2/c", "property": "electric field gradients and quadrupole couplings", "method": {"name": "r²SCAN", "program": "dft", "known_error": "In our tests on 74 crystals, 83 quadrupole couplings of various elements lay typically 10% from the measured ones, and within 25% four times in five, though small ones can be far off."}, "notes": ["The gradients are for atoms at rest. Vzz is the tensor's principal value of largest size. A coupling is the size of eQVzz/h, for the isotope's tabulated quadrupole moment Q (Stone, IAEA, INDC(NDS)-0833, 2021). A site's number counts its element's sites in the structure's order.", "Spin–orbit coupling is left out, which can move the gradients at and beside W. In our tests it moved some heavy elements' by next to nothing, and Bi's in Bi₂Se₃ by over half.", "We haven't compared a gradient at W1 and W2 with measurement, so the known error doesn't cover it.", "The remaining notes are on the crystal's structure and ground state.", "In a wide-gap oxide of Ti, V, Nb, Ta, Mo or W, the gap in r²SCAN is typically 0 to 15% below the measured edge of absorption, by our tests."], "caution": "Some of these results are doubtful; see the notes after them.", "structure": {"cell": {"a": 7.902, "b": 11.844, "c": 11.719, "beta": 109.43}, "sites": [["La", "8f", 0.1815, 0.1264, 0.0959], ["W", "4e", 0, 0.882, 0.25], ["W", "8f", 0.1544, 0.3537, 0.5466], ["O", "8f", 0.0122, 0.0404, 0.8853], ["O", "8f", 0.0683, 0.3, 0.9616], ["O", "8f", 0.1178, 0.2127, 0.4265], ["O", "8f", 0.1374, 0.4613, 0.4415], ["O", "8f", 0.191, 0.2042, 0.7804], ["O", "8f", 0.2191, 0.4223, 0.6901]], "relaxed_in": "r²SCAN", "starting_structure": "a calculated one from the Materials Project"}, "values": {"sites": {"La": {"Vzz_1e21_V_per_m2": -5.48, "asymmetry": 0.17, "Vzz_axis": "at 70° to its shortest bond (to O)", "isotope": "139La", "quadrupole_coupling_size_MHz": 27.3, "highest_NQR_line_MHz": 5.83}, "W1": {"Vzz_1e21_V_per_m2": -19.3, "asymmetry": 0.56}, "W2": {"Vzz_1e21_V_per_m2": 28.4, "asymmetry": 0.68}, "O1": {"Vzz_1e21_V_per_m2": -2.6, "asymmetry": 0.9, "isotope": "17O", "quadrupole_coupling_size_MHz": 1.61, "highest_NQR_line_MHz": 0.433}, "O2": {"Vzz_1e21_V_per_m2": 3.39, "asymmetry": 0.25, "isotope": "17O", "quadrupole_coupling_size_MHz": 2.1, "highest_NQR_line_MHz": 0.621}, "O3": {"Vzz_1e21_V_per_m2": 2.97, "asymmetry": 0.42, "isotope": "17O", "quadrupole_coupling_size_MHz": 1.84, "highest_NQR_line_MHz": 0.535}, "O4": {"Vzz_1e21_V_per_m2": 2.13, "asymmetry": 0.38, "isotope": "17O", "quadrupole_coupling_size_MHz": 1.32, "highest_NQR_line_MHz": 0.385}, "O5": {"Vzz_1e21_V_per_m2": 1.76, "asymmetry": 0.37, "isotope": "17O", "quadrupole_coupling_size_MHz": 1.09, "highest_NQR_line_MHz": 0.319}, "O6": {"Vzz_1e21_V_per_m2": -1.28, "asymmetry": 0.18, "isotope": "17O", "quadrupole_coupling_size_MHz": 0.79, "highest_NQR_line_MHz": 0.235}}}, "ground_state": {"method": "r²SCAN", "program": "dft", "energy_above_hull_meV_per_atom": 0, "magnetic_order": "none"}, "notes_on_the_results": {"notes": ["Where the asymmetry is near 1, Vzz's sign and axis say little."]}, "run_times": {"this_property": ["r²SCAN single point with electric field gradients (34 atoms, 96 k-points): 29 s on 16 vCPUs (Intel Xeon)."]}}